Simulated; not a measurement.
{"formula": "CdSiAsP", "space_group": "Cc", "property": "point defect", "of": {"defect": "P vacancy"}, "method": {"name": "DD-RSH-CAM supercell at one k-point, with the atoms held where r²SCAN left them after a search in PBEsol, and corrected for its size", "program": "VASP 6.6.1, with our DFT code for the band gap and the permittivities, and pydefect 0.10.1 for the correction", "known_error": "Seven anion vacancies' levels were 0.2 eV from measured ones on average."}, "notes": ["Charges from +3 to −3 were calculated, in a supercell of 48 atoms whose images lie 10.6 Å apart. There, at one mean-value k-point, away from Γ, VASP relaxed 21 defect structures with PBEsol, and then, with r²SCAN, the best at each charge that the defect held. A relaxation stops, often at its first step in the second functional, once it is predicted to gain under 4 meV more in the first or 8 meV in the second, and that gain is counted. One that runs out of steps may have up to 50 meV left. The size correction (after Kumagai and Oba) uses a static permittivity of 12.5 to 13.2 by axis.", "Only the nearest neighbours are listed, so longer bonds may be left out.", "The remaining notes are on the crystal's structure and ground state.", "The gap in r²SCAN is typically 20 to 30% too narrow, by our tests."], "caution": "Some of these results are doubtful; see the notes after them.", "structure": {"cell": {"a": 8.217, "b": 8.213, "c": 6.694, "beta": 127.05}, "sites": [["Cd", "4a", 0, 0.1332, 0], ["Si", "4a", 0.0128, 0.38, 0.5], ["As", "4a", 0.1545, 0.1443, 0.7493], ["P", "4a", 0.1121, 0.3991, 0.251]], "relaxed_in": "r²SCAN", "starting_structure": "a calculated one from the Open Quantum Materials Database"}, "values": {"host_band_gap_eV": 1.84, "stable_charges": [3, 1, 0, -1], "further_charges_may_be_stable": true, "transition_levels": [{"charges": "+3/+1", "above_valence_band_eV": 0.19, "below_conduction_band_eV": 1.64}, {"charges": "+1/0", "above_valence_band_eV": 0.62, "below_conduction_band_eV": 1.21}, {"charges": "0/-1", "above_valence_band_eV": 0.65, "below_conduction_band_eV": 1.19}]}, "ground_state": {"method": "r²SCAN", "program": "our DFT code", "energy_above_hull_meV_per_atom": 3, "magnetic_order": "none"}, "notes_on_the_results": {"notes": ["VASP then ran DD-RSH-CAM on seven of the defect's structures and on the perfect cell, with the atoms held. Those are the states that were stable in r²SCAN or might become so, and the hybrid hasn't tested any other charge. The valence-band top is the perfect cell's highest level, moved by r²SCAN's step from its k-point to the true top, and the gap of 1.8 eV is DD-RSH-CAM's by our DFT code. DD-RSH-CAM's share of exact exchange falls from 100% at short range to 10% at long range, which is the inverse of the crystal's electronic permittivity, and is half way between at 0.4 Å.", "As the Fermi level rises through the gap, the defect's charge goes from +3 to +1, then 0, then −1. (+3/+1) lies 0.19 eV above the valence-band top and 1.64 eV below the conduction-band bottom. It takes more than one electron at once, but there the charge +2 lies 0.04 eV higher, so near that a negative U isn't shown. (+1/0) lies 0.62 eV above the valence-band top and 1.21 eV below the conduction-band bottom. (0/−1) lies 0.65 eV above the valence-band top and 1.19 eV below the conduction-band bottom.", "Counting from the valence-band top, the study from r²SCAN's energies, in HSE06's gap of 1.8 eV, has (+3/+1) at 0.13 eV; (+1/0) at 0.54 eV; (0/−1) at 0.63 eV; (−1/−2) at 1.77 eV. That puts (+3/+1) 1.69 eV, (+1/0) 1.28 eV, (0/−1) 1.18 eV and (−1/−2) 0.05 eV below HSE06's conduction-band bottom.", "At a charge of +3, its 2 nearest Si (at first 2.26 Å away) move about 0.65 Å outwards, and its 2 nearest Cd (at first 2.57 Å away) move about 0.4 Å outwards. At a charge of +1, its 2 nearest Si (at first 2.26 Å away) move by up to 0.5 Å outwards and 0.2 Å inwards, and its 2 nearest Cd (at first 2.57 Å away) move by up to 0.3 Å outwards and 0.8 Å inwards. At a charge of 0, with one unpaired electron and 40% of the atoms' spin on two Si, one Cd atom nearby moves 1.3 Å towards the site, and then has 2 Si at 2.82 to 2.89 Å, 1 P at 2.85 Å, 2 As at 2.89 to 3.43 Å and 2 Cd at 3.56 to 3.72 Å. At a charge of −1, one Cd atom nearby moves 1.4 Å towards the site, and then has 2 Si at 2.68 to 2.77 Å, 1 As at 2.97 Å, 1 P at 2.98 Å and 1 Cd at 3.41 Å.", "That near the valence-band top, and at so high a charge, (+3/+1) may not lie in the gap at all, given the error of the correction for the cell's size.", "The charge 0 is stable by only 0.02 eV, which is within this method's error, so it may not be stable at all."]}, "run_times": {"this_property": ["Our DFT code, r²SCAN DFPT permittivity and Born charges with their ground state (8 atoms, 128 k-points, further k-points of its own for the field's response): 58 s on 16 vCPUs (AMD EPYC).", "Our DFT code, RPA@r²SCAN dielectric matrix at one q-point with its ground state (8 atoms, 4 k-points, 752 empty bands, 150 eV screening cutoff): 20 s on 16 vCPUs (AMD EPYC).", "Our DFT code, DD-RSH-CAM single point (8 atoms, 80 k-points): 1.7 min on 16 vCPUs (AMD EPYC).", "Our DFT code, DD-RSH-CAM's screened stand-in single point with band energies (8 atoms, 80 k-points, bands at 4 k-points): 1.7 min on 16 vCPUs (AMD EPYC).", "Our DFT code, r²SCAN single point (8 atoms, 60 k-points): 10 s on 4 vCPUs (AMD EPYC).", "Our DFT code, HSE06 single point with band energies (8 atoms, 80 k-points, bands at 4 k-points): 86 s on 16 vCPUs (AMD EPYC).", "Our DFT code, r²SCAN single point with band energies (8 atoms, 5×5×5 k-mesh, bands at 4 k-points): 13 s on 4 vCPUs (AMD EPYC).", "Our DFT code, r²SCAN DFPT Γ-point phonons, permittivity and Born charges with their ground state (8 atoms, 128 k-points, further k-points of its own for the field's response): 90 s on 16 vCPUs (AMD EPYC).", "pydefect, finite-size charge corrections, 30 runs: 2 to 3 s each on 4 vCPUs (AMD EPYC), summing to 72 s.", "Its runs, timed or not, include those on the perfect crystal, and the semilocal search for the defect's structures."]}}